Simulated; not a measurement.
{"formula": "Cs2TlCd2Cl7", "space_group": "I4/mmm", "property": "band gap", "method": {"name": "HSE06, without phonons or spin–orbit coupling, but for the values that name the coupling", "program": "dft", "known_error": "In our tests on 31 oxides and halides of Zn, Cd, Ga, In, Ge, Sn or Sb, HSE06's gap was nearly always narrower than the measured one, by 0.55 eV on average."}, "notes": ["The change that spin–orbit coupling makes to the gap is from HSE06 made self-consistent with it.", "In our tests on five halides of Tl or Pb, HSE06's gap with the coupling was 0.4 to 1.0 eV narrower than the measured one.", "Coordinates of k are in the reciprocal axes of the conventional cell."], "values": {"band_gap_eV": 3.91, "gap_type": "indirect", "valence_top_at": "zone-boundary point k = (0.5, 0, 0.5)", "conduction_bottom_at": "Γ", "least_direct_gap_eV": 4.46, "least_direct_gap_at": "zone-boundary point k = (0, 0, 1)", "band_gap_with_spin_orbit_eV": 3.9, "least_direct_gap_with_spin_orbit_eV": 4.44}, "structure": {"cell": {"a": 5.194, "c": 26.919}, "sites": [["Cs", "4e", 0, 0, 0.1799], ["Tl", "2a", 0, 0, 0], ["Cd", "4e", 0, 0, 0.4032], ["Cl", "2b", 0, 0, 0.5], ["Cl", "4e", 0, 0, 0.3076], ["Cl", "8g", 0, 0.5, 0.0903]], "relaxed_in": "r²SCAN+rVV10", "starting_structure": "a calculated one from the Alexandria database"}, "ground_state": {"method": "r²SCAN+rVV10", "program": "dft", "energy_above_hull_meV_per_atom": 27, "band_gap_eV": 3.2, "band_gap_with_spin_orbit_eV": 3.2, "magnetic_order": "none"}, "run_times": {"this_property": ["HSE06 single point with band energies, 2 runs (12 atoms, 25 k-points): 20 s (bands at 4 k-points) and 28 s (bands at 2 k-points) on 16 vCPUs (Intel Xeon).", "HSE06+SOC single point with band energies (12 atoms, 25 k-points, bands at 2 k-points): 40 s on 32 vCPUs (AMD EPYC).", "Together these used 34 vCPU-minutes."]}}